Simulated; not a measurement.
{"formula": "BaMn(AsO4)2", "space_group": "C2/m", "property": "infrared spectrum", "method": {"name": "r²SCAN+U (U = 1.7 eV on Mn), from the harmonic vibrations at Γ and the Born charges, with those charges from Berry phases, and with the electronic permittivity in HSE06", "program": "dft", "known_error": "In our tests of r²SCAN on 200 measured infrared and Raman lines of 41 crystals, half of the frequencies were within 1.6% and nine in ten within 7%, soft ones worst, but no intensity was compared with a measurement; none of those tests was on a magnet."}, "notes": ["In our tests HSE06's electronic permittivity was 5% below the measured one in MnO, and 7 to 25% below PBEsol+U's in four oxides.", "By symmetry, the optical modes are 9Ag + 6Bg, seen in Raman spectra alone; and 7Au + 11Bu, seen in infrared spectra alone.", "Only a few kinds of bond are examined in naming a mode's motion, so it may also stretch others.", "The magnetic order has less symmetry than the atoms, and the modes are averaged over its domains, so any splitting that it causes is left out.", "The lines are at their harmonic, transverse frequencies. Stability away from Γ wasn't calculated. Intensities are areas, averaged over directions and for a mole of the formula as it's written. A relative one has the largest as 100, and is null where symmetry forbids the line. Brackets give the direction of the field that is absorbed. Only the main shares of the kinetic energy are given.", "The remaining notes are on the crystal's structure and ground state.", "In our tests on oxides, the gap in r²SCAN with a U missed measured ones by 0.5 eV on average, and was about as often too wide as too narrow.", "r²SCAN+U can choose the wrong magnetic order, or give one to a crystal that really has none."], "values": {"infrared_active_lines": 18, "strongest_line_cm-1": 713, "its_intensity_km_per_mol": 2575, "total_intensity_km_per_mol": 9855, "highest_polar_longitudinal_frequency_cm-1": 935, "lines": [{"frequency_cm-1": 67, "symmetry": "Au (∥ b)", "relative_intensity": 4, "raman_active": false, "kinetic_energy": "Ba 67%, O 18%"}, {"frequency_cm-1": 75, "symmetry": "Bu (⊥ b)", "relative_intensity": 1, "raman_active": false, "kinetic_energy": "Ba 70%"}, {"frequency_cm-1": 121, "symmetry": "Bg", "relative_intensity": null, "raman_active": true, "kinetic_energy": "O 98%"}, {"frequency_cm-1": 136, "symmetry": "Bu (⊥ b)", "relative_intensity": 6, "raman_active": false, "kinetic_energy": "Ba 68%, As 16%"}, {"frequency_cm-1": 144, "symmetry": "Ag", "relative_intensity": null, "raman_active": true, "kinetic_energy": "As 57%, O 43%"}, {"frequency_cm-1": 161, "symmetry": "Bg", "relative_intensity": null, "raman_active": true, "kinetic_energy": "As 53%, O 47%"}, {"frequency_cm-1": 164, "symmetry": "Au (∥ b)", "relative_intensity": 3, "raman_active": false, "kinetic_energy": "O 88%"}, {"frequency_cm-1": 193, "symmetry": "Ag", "relative_intensity": null, "raman_active": true, "kinetic_energy": "As 57%, O 43%"}, {"frequency_cm-1": 212, "symmetry": "Bu (⊥ b)", "relative_intensity": 6, "raman_active": false, "kinetic_energy": "O 83%"}, {"frequency_cm-1": 219, "symmetry": "Au (∥ b)", "relative_intensity": 0, "raman_active": false, "kinetic_energy": "O 99%"}, {"frequency_cm-1": 275, "symmetry": "Bg", "relative_intensity": null, "raman_active": true, "kinetic_energy": "O 92%"}, {"frequency_cm-1": 302, "symmetry": "Au (∥ b)", "relative_intensity": 44, "raman_active": false, "kinetic_energy": "O 75%, As 16%"}, {"frequency_cm-1": 307, "symmetry": "Bu (⊥ b)", "relative_intensity": 8, "raman_active": false, "kinetic_energy": "Mn 52%, As 25%, O 22%"}, {"frequency_cm-1": 315, "symmetry": "Ag", "relative_intensity": null, "raman_active": true, "kinetic_energy": "O 78%, As 22%"}, {"frequency_cm-1": 331, "symmetry": "Bu (⊥ b)", "relative_intensity": 13, "raman_active": false, "kinetic_energy": "O 86%"}, {"frequency_cm-1": 358, "symmetry": "Bu (⊥ b)", "relative_intensity": 10, "raman_active": false, "kinetic_energy": "O 53%, As 28%, Mn 19%"}, {"frequency_cm-1": 372, "symmetry": "Ag", "relative_intensity": null, "raman_active": true, "kinetic_energy": "O 86%"}, {"frequency_cm-1": 379, "symmetry": "Au (∥ b)", "relative_intensity": 0, "raman_active": false, "kinetic_energy": "Mn 45%, O 40%, As 15%"}, {"frequency_cm-1": 388, "symmetry": "Bg", "relative_intensity": null, "raman_active": true, "kinetic_energy": "O 78%, As 22%"}, {"frequency_cm-1": 416, "symmetry": "Ag", "relative_intensity": null, "raman_active": true, "kinetic_energy": "O 93%"}, {"frequency_cm-1": 443, "symmetry": "Bg", "relative_intensity": null, "raman_active": true, "kinetic_energy": "O 97%"}, {"frequency_cm-1": 480, "symmetry": "Au (∥ b)", "relative_intensity": 4, "raman_active": false, "kinetic_energy": "O 68%, Mn 21%"}, {"frequency_cm-1": 486, "symmetry": "Bu (⊥ b)", "relative_intensity": 24, "raman_active": false, "kinetic_energy": "O 49%, Mn 49%"}, {"frequency_cm-1": 539, "symmetry": "Ag", "relative_intensity": null, "raman_active": true, "kinetic_energy": "O 91%"}, {"frequency_cm-1": 564, "symmetry": "Bu (⊥ b)", "relative_intensity": 20, "raman_active": false, "kinetic_energy": "O 64%, Mn 24%"}, {"frequency_cm-1": 713, "symmetry": "Au (∥ b)", "relative_intensity": 100, "raman_active": false, "kinetic_energy": "O 86%", "motion": "stretches As–O"}, {"frequency_cm-1": 761, "symmetry": "Bg", "relative_intensity": null, "raman_active": true, "kinetic_energy": "O 87%", "motion": "stretches As–O"}, {"frequency_cm-1": 773, "symmetry": "Bu (⊥ b)", "relative_intensity": 79, "raman_active": false, "kinetic_energy": "O 88%", "motion": "stretches As–O"}, {"frequency_cm-1": 814, "symmetry": "Ag", "relative_intensity": null, "raman_active": true, "kinetic_energy": "O 88%", "motion": "stretches As–O"}, {"frequency_cm-1": 847, "symmetry": "Bu (⊥ b)", "relative_intensity": 53, "raman_active": false, "kinetic_energy": "O 83%, As 17%", "motion": "stretches As–O"}, {"frequency_cm-1": 867, "symmetry": "Bu (⊥ b)", "relative_intensity": 7, "raman_active": false, "kinetic_energy": "O 94%", "motion": "stretches As–O"}, {"frequency_cm-1": 870, "symmetry": "Ag", "relative_intensity": null, "raman_active": true, "kinetic_energy": "O 98%", "motion": "stretches As–O"}, {"frequency_cm-1": 913, "symmetry": "Ag", "relative_intensity": null, "raman_active": true, "kinetic_energy": "O 80%, As 20%", "motion": "stretches As–O"}]}, "structure": {"cell": {"a": 8.114, "b": 5.345, "c": 7.764, "beta": 94.96}, "sites": [["Ba", "2a", 0, 0, 0], ["Mn", "2c", 0, 0, 0.5], ["As", "4i", 0.3717, 0, 0.6922], ["O", "4i", 0.2302, 0, 0.521], ["O", "4i", 0.3149, 0, 0.8927], ["O", "8j", 0.0029, 0.244, 0.3214]], "relaxed_in": "r²SCAN+U (U = 1.7 eV on Mn)", "starting_structure": "a calculated one from the Alexandria database"}, "ground_state": {"method": "r²SCAN+U", "program": "dft", "energy_above_hull_meV_per_atom": 3, "magnetic_order": "antiferromagnetic"}, "notes_on_the_results": {"notes": ["The Born charges, as means over directions and each element's atoms, are 2.84 for Ba, 4.28 for Mn, 4.12 for As and −1.92 for O. A line's dipole needn't follow from the mean Born charges, since their principal values run from 2.35 to 3.74 for Ba, from 3.10 to 4.97 for Mn, from 3.14 to 4.91 for As and from −3.78 to −0.80 for O."]}, "run_times": {"this_property": ["r²SCAN+U finite-difference Γ-point phonons with their ground state (24 atoms, 54 k-points, spin-polarised): 26 min on 16 vCPUs (Intel Xeon).", "r²SCAN+U single point with Berry-phase polarisation, 37 runs (24 atoms, 96 k-points, spin-polarised): 28 to 53 s each on 16 vCPUs, summing to 26 min.", "HSE06 single point (24 atoms, 16 k-points, spin-polarised): 1.9 min on 16 vCPUs (AMD EPYC).", "HSE06 DFPT permittivity and Born charges with their ground state (24 atoms, 16 k-points, further k-points of its own for the field's response, spin-polarised): 9.2 min on 32 vCPUs (AMD EPYC).", "Together these used 19 vCPU-hours."]}}